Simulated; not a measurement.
{"formula": "CrRu4Al3", "space_group": "I4/mmm", "property": "optical response and colour of a metal", "method": {"name": "r²SCAN", "program": "dft", "known_error": "In our tests on 21 metals, its reflectance near 633 nm missed the measured one by 4 percentage points in the median, but by 19 to 28 in copper, TiN and AuAl₂, and in an earlier test by 38 in VN."}, "notes": ["The spectrum is that of independent particles, without local fields or spin–orbit coupling. The free electrons' damping isn't calculated, but taken as 0.1 eV. The transitions between bands are smeared by 0.1 eV, and their lifetimes, which would smooth peaks and dips, are left out.", "A reflectance is a flat surface's at normal incidence, and the colour is that of its mirror reflection in daylight. They and ε are means over polarisations. The film is free-standing and has that mean ε, and the sunlight is AM1.5G. The sphere is far smaller than the wavelength, and a value for a range is a mean over photon energy.", "The lowest plasmon is taken as the first energy at which ε₁ rises through zero with an ε₂ under 2, or under 5 if that zero is sharp. The strongest peak of energy loss can lie far higher. Over 8 eV ε₁ often grazes zero, so the plasmon can be many eV wide, and another zero could have counted. Its energy hasn't been tested against measurement.", "The remaining notes are on the crystal's structure and ground state.", "r²SCAN puts the magnetic metals Cr, Fe and Co too low in energy beside many of their compounds, so one that has been made can seem unstable, most of all where that element is among its competing phases."], "structure": {"cell": {"a": 4.191, "c": 11.921}, "sites": [["Cr", "2a", 0, 0, 0], ["Ru", "8g", 0, 0.5, 0.1226], ["Al", "2b", 0, 0, 0.5], ["Al", "4e", 0, 0, 0.2513]], "relaxed_in": "r²SCAN", "starting_structure": "a guess, made by putting other elements into another crystal's structure, and relaxing or resizing it with learned potentials"}, "values": {"unscreened_plasma_energy_of_free_electrons_eV": 3.68, "least_unscreened_plasma_energy_over_polarisations_eV": 2.91, "polarisation_of_plasmon_and_onset": "across c", "lowest_plasmon_eV": 21.49, "interband_onset_eV": null, "reflectance_percent": {"450 nm": 60, "550 nm": 61, "633 nm": 63, "650 nm": 63}, "permittivity_at_633_nm": {"ε1": 0.6, "ε2": 37}, "interband_ε2": {"0.5 eV": 23, "0.75 eV": 24, "1 eV": 29, "1.25 eV": 33, "1.5 eV": 43, "2 eV": 35, "3 eV": 16, "5 eV": 8.0}, "colour_CIELAB": {"L*": 83, "a*": -1, "b*": 2, "C*": 2}, "sunlight_absorbed_by_an_opaque_piece_percent": 40, "daylight_through_a_10_nm_film_percent": 13, "width_of_hyperbolic_range_eV": 0.0, "absorption_of_a_small_sphere_in_water_um2_per_um3": {"400 to 700 nm": 11, "700 to 1350 nm": 2.8}, "mean_interband_ε2_from_800_to_2500_nm": 31}, "ground_state": {"method": "r²SCAN", "program": "dft", "energy_above_hull_meV_per_atom": 9, "magnetic_order": "none"}, "notes_on_the_results": {"notes": ["The free electrons' plasma energy is 3.68 eV (4.0 across c and 2.9 along c). The plasmon is given for light polarised across c, where the crystal conducts best. That polarisation's ε₁ first rises through zero at 0.66 eV, but with an ε₂ of 26 that is too damped to count as a plasmon. The lowest zero that is sharp, or has little loss, is the plasmon at 21.49 eV.", "Up to 8 eV, the mean ε₂ of the transitions between bands has a local peak of 48 at 1.4 eV. For light polarised across c, the ε₂ of the transitions between bands is already over 1 at 0.3 eV, the lowest energy that is looked at, so no onset is given. A clear window, in which it stays under 1 just above the plasmon, is looked for only where the plasmon lies under 5 eV.", "The absorption of a small sphere of it in water has no strong, clear peak between 0.5 and 5 eV, but rises to 66 μm² per μm³ by 5 eV. The sphere's plasmon needs ε₁ near −3.5 and a small ε₂.", "From 7.07 eV to 7.59 eV, ε₁ is negative for one polarisation and positive for another, and that is the widest of several such stretches. But to count as hyperbolic it has to be larger in size than ε₂ in both, and no such range is 0.05 eV wide. Within that stretch it comes nearest at 7.16 eV, where ε is 1.6 + 5.2i across c and −0.30 + 6.6i along c."]}, "run_times": {"this_property": ["r²SCAN single point with independent-particle optics (8 atoms, 576 k-points, 59 empty bands, k·p interpolation between the k-points): 4.3 min on 4 vCPUs (AMD EPYC)."]}}